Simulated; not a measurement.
{"formula": "SrCoRuO6", "space_group": "P312", "property": "effective masses", "method": {"name": "r²SCAN+U without spin–orbit coupling or phonons, as the bare bands' conductivity masses, averaged over each edge's carriers at 300 K", "program": "The DFT code and BoltzTraP2 26.3.1"}, "notes": ["A carrier's mass is the harmonic mean over directions.", "The distance to the next band is the least at one k-point, among the states within 0.1 eV of the edge.", "The moments are held in their order, which a real crystal may have lost at 300 K. Another order, even of nearly the same energy, can halve or double a heavy mass.", "These masses can depend strongly on the U, and with the same U two codes differed by a quarter in one of our tests. Real carriers in such a crystal may hop as small polarons, which are left out.", "The remaining notes are on the crystal's structure and ground state.", "r²SCAN+U can choose the wrong magnetic order, or give one to a crystal that really has none."], "caution": "Some of these results are doubtful; see the notes after them.", "structure": {"cell": {"a": 5.022, "c": 5.294}, "sites": [["Sr", "1a", 0, 0, 0], ["Co", "1d", "1/3", "2/3", 0.5], ["Ru", "1f", "2/3", "1/3", 0.5], ["O", "6l", 0.0028, 0.3909, 0.698]], "relaxed_in": "r²SCAN+U (U = 2.3 eV on Co)", "starting_structure": "a calculated one from the Alexandria database"}, "values": {"electron_mass_mₑ": 2.4, "electron_masses_by_direction_mₑ": {"in the ab plane": 1.6, "along c": 41}, "electron_density_of_states_mass_mₑ": 4.0, "effective_density_of_conduction_states_at_300_K_per_cm3": 2e+20, "distance_to_the_next_conduction_band_of_its_spin_eV": 0.0, "hole_mass_mₑ": 5.3, "hole_masses_by_direction_mₑ": {"in the ab plane": 4.7, "along c": 7.3}, "hole_density_of_states_mass_mₑ": 5.6, "effective_density_of_valence_states_at_300_K_per_cm3": 3.3e+20, "distance_to_the_next_valence_band_of_its_spin_eV": 0.11}, "ground_state": {"method": "r²SCAN+U", "program": "dft", "energy_above_hull_meV_per_atom": 50, "magnetic_order": "antiferromagnetic"}, "notes_on_the_results": {"notes": ["Two bands of one spin meet at the conduction bottom, to within 5 meV.", "The gap of these bands, 0.40 eV, is well under HSE06's, 1.11, but HSE06 can overstate the gaps of such compounds, so either may be the nearer.", "The real crystal may be a metal, without these band edges.", "The magnetic cell is twice as large as the crystal's primitive cell. That folds the bands, so the next band can be the same one, brought from another wavevector.", "The remaining notes are on the crystal's structure and ground state.", "The crystal has moments on Ru, which has no U, and in our tests on such compounds the gap in r²SCAN+U was typically a third of HSE06's.", "The ground state leaves out spin–orbit coupling, which is strong on Ru, and can change or remove the moments, and with them the order and any gap."], "on_the_method": {"known_error": "We have no test on magnets or on bands as narrow as its holes', whose masses depend strongly on the functional and the U, and whose real carriers often hop as small polarons."}}, "run_times": {"this_property": ["r²SCAN+U single point with band energies, 6 runs (18 atoms, 256 k-points, spin-polarised): from 17 s (bands at 2 k-points) to 86 s (bands at 320 k-points) on 16 vCPUs (AMD EPYC), summing to 4.6 min.", "BoltzTraP2, band interpolation and Boltzmann transport (18 atoms, 16 bands, 165 irreducible k-points): 8 s on 4 vCPUs (Intel Xeon).", "Together these used 74 vCPU-minutes."]}}